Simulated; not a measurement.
{"formula": "RbK3(SeO4)2", "space_group": "P-3m1", "property": "refractive index and optical absorption", "method": {"name": "r²SCAN by independent particles, moved to HSE06's gap, without excitons, local fields, phonons or spin–orbit coupling", "program": "dft", "known_error": "In our tests on 54 crystals with direct gaps over 1.2 eV, it missed the refractive index measured below the gap by 3% on average, while Abbe numbers were about a quarter too high, and absorption near the edge was often only half the measured."}, "notes": ["The remaining notes are on the crystal's structure and ground state.", "The gap in r²SCAN is typically 20 to 30% too narrow, by our tests."], "values": {"refractive_index_at_long_wavelengths": 1.57, "electronic_permittivity": 2.47, "refractive_index_at_589_nm": 1.58, "refractive_index_at_589_nm_by_polarisation": {"across c": 1.58, "along c": 1.6}, "birefringence_at_long_wavelengths": 0.021, "birefringence_at_589_nm": 0.022, "abbe_number": 58, "onset_of_direct_absorption_at_1_per_μm_eV": 6.63, "onset_above_band_gap_eV": 0.86, "onset_of_direct_absorption_at_10_per_μm_eV": 7.08, "direct_absorption_at_589_nm_per_μm": 0, "efficiency_of_an_ideal_solar_cell_0.5_μm_thick_by_direct_absorption_percent": 0.0}, "structure": {"cell": {"a": 6.026, "c": 8.307}, "sites": [["Rb", "1a", 0, 0, 0], ["K", "1b", 0, 0, 0.5], ["K", "2d", "1/3", "2/3", 0.2023], ["Se", "2d", "1/3", "2/3", 0.6982], ["O", "2d", "1/3", "2/3", 0.502], ["O", "6i", 0.1852, 0.8148, 0.7686]], "relaxed_in": "r²SCAN", "starting_structure": "a calculated one, made by putting other elements into a structure from the Materials Project or the Crystallography Open Database and relaxing it with the learned potential PET-OMat"}, "ground_state": {"method": "r²SCAN", "program": "dft", "energy_above_hull_meV_per_atom": 40, "magnetic_order": "none"}, "notes_on_the_results": {"notes": ["Every transition is moved up by 1.16 eV, which makes the least direct gap 5.77 eV, as in HSE06. That is also its band gap.", "The transition across r²SCAN's least direct gap, at Γ, is weak: its Kane energy 2|p|²/m is 0.03 eV, as a mean over polarisations (0.05 across c and 0.00 along c). That is summed over the 2 transitions within about 0.03 eV of the lowest. The first transition at that point whose mean Kane energy is 1 eV or more lies 0.88 eV higher.", "Direct absorption that is under 1 per μm, but can still matter in a thick piece, begins at the least direct gap of 5.77 eV.", "Some polarisation reaches 1 per μm at 6.62 eV, and at 6.82 eV all of them do, a spread of 0.20 eV. By axis, it is first reached at 6.62 eV across c and 6.82 eV along c.", "Up to 13 eV, the mean ε₂, smoothed by 0.1 eV, has peaks of 2.5 at 8.6 eV, 2.9 at 10.4 eV and 3.0 at 11.9 eV.", "The onsets share the error of HSE06's gap. In our tests on crystals other than halides to which it gave 4 to 6 eV, HSE06 missed 14 measured band gaps by 0.4 eV on average, nearly always too narrow, and 28 edges of absorption by as much, either way."]}, "run_times": {"this_property": ["HSE06 single point with band energies (14 atoms, 18 k-points, bands at 2 k-points): 14 s on 16 vCPUs (Intel Xeon).", "r²SCAN single point with independent-particle optics (14 atoms, 100 k-points, 110 bands, k·p interpolation between the k-points): 36 s on 4 vCPUs (Intel Xeon).", "r²SCAN single point with independent-particle optics (14 atoms, 100 k-points, 1 k-point for the optics, 31 empty bands): 14 s on 4 vCPUs (Intel Xeon).", "Together these used 7.1 vCPU-minutes."]}}